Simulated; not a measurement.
{"formula": "Ca2ZnSi2O7", "space_group": "P-42_1m", "property": "electric field gradients and quadrupole couplings", "method": {"name": "r²SCAN", "program": "dft", "known_error": "In our tests on 74 crystals, 83 quadrupole couplings of various elements lay typically 10% from the measured ones, and within 25% four times in five, though small ones can be far off."}, "notes": ["The gradients are for atoms at rest. Vzz is the tensor's principal value of largest size. A coupling is the size of eQVzz/h, for the isotope's tabulated quadrupole moment Q (Stone, IAEA, INDC(NDS)-0833, 2021). A site's number counts its element's sites in the structure's order.", "The remaining notes are on the crystal's structure and ground state.", "The gap in r²SCAN is typically 20 to 30% too narrow, by our tests."], "caution": "Some of these results are doubtful; see the notes after them.", "values": {"sites": {"Ca": {"Vzz_1e21_V_per_m2": -2.84, "asymmetry": 0.43, "isotope": "43Ca", "quadrupole_coupling_size_MHz": 2.8, "highest_NQR_line_MHz": 0.589}, "Zn": {"Vzz_1e21_V_per_m2": 1.33, "asymmetry": 0.0, "Vzz_axis": "along c", "isotope": "67Zn", "quadrupole_coupling_size_MHz": 3.94, "highest_NQR_line_MHz": 1.18}, "Si": {"Vzz_1e21_V_per_m2": 3.75, "asymmetry": 0.88}, "O1": {"Vzz_1e21_V_per_m2": 5.97, "asymmetry": 0.32, "isotope": "17O", "quadrupole_coupling_size_MHz": 3.69, "highest_NQR_line_MHz": 1.09}, "O2": {"Vzz_1e21_V_per_m2": 3.56, "asymmetry": 0.21, "isotope": "17O", "quadrupole_coupling_size_MHz": 2.21, "highest_NQR_line_MHz": 0.656}, "O3": {"Vzz_1e21_V_per_m2": 3.55, "asymmetry": 0.68, "isotope": "17O", "quadrupole_coupling_size_MHz": 2.2, "highest_NQR_line_MHz": 0.613}}}, "structure": {"cell": {"a": 7.81, "c": 4.991}, "sites": [["Ca", "4e", 0.1679, 0.6679, 0.4964], ["Zn", "2a", 0, 0, 0], ["Si", "4e", 0.359, 0.859, 0.066], ["O", "2c", 0, 0.5, 0.8167], ["O", "4e", 0.3585, 0.8585, 0.7459], ["O", "8f", 0.0824, 0.1852, 0.7797]], "relaxed_in": "r²SCAN", "starting_structure": "a measured one from the Crystallography Open Database"}, "ground_state": {"method": "r²SCAN", "program": "dft", "energy_above_hull_meV_per_atom": 8, "magnetic_order": "none"}, "notes_on_the_results": {"notes": ["Where the asymmetry is near 1, Vzz's sign and axis say little."]}, "run_times": {"this_property": ["r²SCAN single point with electric field gradients (24 atoms, 128 k-points): 16 s on 4 vCPUs (AMD EPYC)."]}}